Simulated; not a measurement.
{"formula": "Rb2LaThS4", "space_group": "P2/m", "property": "orbital make-up of the electronic states", "method": {"name": "r²SCAN+rVV10, with Löwdin's projections of the states", "program": "our DFT code", "known_error": "In our tests on 61 crystals, our DFT code and VASP agreed within 0.05 eV on a centre and 1 point on a share nine times in ten, but another choice of orbitals often changes a share by 10 to 60% of itself, and typically moves a centre by 0.1 eV, or by 0.3 for an early metal's d and 0.7 for a metal's p."}, "notes": ["Our DFT code projects the states on free atoms' orbitals, made orthogonal by Löwdin's method, and our own script averages over energy, so counts and shares are approximate.", "A shell's centre is the mean energy of the middle 80% of its filled states, over all its element's atoms, and its marks are the means around their 10% and 90% points. Its count includes its share of the bonds, so a formally empty shell has one too.", "Energies are from the Fermi level, and states are counted down to −12 eV, or −17 for Rb 4p, La 5d, Th 6d and S 3p. A shell may have gaps between its marks, so its centre is a mean and needn't be a level. Weight in a distant band can pull a mark far out, and the centre too.", "Densities of states are of both spins, and are converged to about 5%, except beside narrow peaks and in dips. Those at the Fermi level are averaged over about 0.1 eV, so beside a steep edge they take in its tail.", "The empty d shell of Rb isn't projected on, though those of Ca, Sr and Ba are. So the other atoms' figures take in part of that weight, and can read up to about a fifth higher than they would beside one of those three.", "The rest of the states lies in shells that aren't named, such as most elements' outer s, or in no orbital, as between the atoms. Most metals' empty p shells aren't projected on, so their neighbours' counts and shares take in part of that weight.", "The d shells of La and Th are wide enough to take in part of the neighbours' states, so their weight in the filled states and at the Fermi level can be too high.", "The f shell of La is empty in the free atom, so its count is mixed in from other states, and its weight in the filled states and at the Fermi level depends much on the projection.", "The f shell of Th is empty in the free atom, so its count is mixed in from other states, and its weight in the filled states and at the Fermi level depends much on the projection.", "These states are calculated without spin–orbit coupling, which would split Rb 4p, Th 5f and Th 6d."], "structure": {"cell": {"a": 7.286, "b": 4.202, "c": 8.011, "beta": 107.58}, "sites": [["Rb", "1a", 0, 0, 0], ["Rb", "1e", 0.5, 0.5, 0], ["La", "1f", 0, 0.5, 0.5], ["Th", "1g", 0.5, 0, 0.5], ["S", "2m", 0.245, 0, 0.7045], ["S", "2n", 0.2749, 0.5, 0.2975]], "relaxed_in": "r²SCAN+rVV10", "starting_structure": "a calculated one from the Alexandria database"}, "values": {"filled_shells": {"Rb 4p": {"electrons_per_atom": 6.0, "centre_eV": -12.74, "lower_mark_eV": -13.3, "upper_mark_eV": -12.5}, "La 5d": {"electrons_per_atom": 1.9, "centre_eV": null, "lower_mark_eV": null, "upper_mark_eV": -0.5}, "La 4f": {"electrons_per_atom": 0.2, "centre_eV": -3.65, "lower_mark_eV": -4.7, "upper_mark_eV": -1.5}, "Th 6d": {"electrons_per_atom": 2.4, "centre_eV": null, "lower_mark_eV": null, "upper_mark_eV": -0.6}, "Th 5f": {"electrons_per_atom": 0.5, "centre_eV": -3.79, "lower_mark_eV": -4.6, "upper_mark_eV": -1.8}, "S 3p": {"electrons_per_atom": 4.8, "centre_eV": -4.25, "lower_mark_eV": -5.2, "upper_mark_eV": -3.5}}, "states_at_the_fermi_level_per_eV_per_atom": 0.53, "mean_states_per_eV_per_atom_in_ranges_from_the_fermi_level": {"−1.5 to 0 eV": 0.084, "−0.3 to 0 eV": 0.36, "0 to 0.3 eV": 0.76, "0 to 1.5 eV": 1.61}, "shares_at_the_fermi_level_percent": {"Th 6d": 36, "La 5d": 28, "Th 5f": 10, "S 3p": 9, "La 4f": 3, "the rest": 14}, "states_at_the_fermi_level_per_eV_per_atom_of_its_element": {"La 5d": 1.2, "La 4f": 0.15, "Th 6d": 1.52, "Th 5f": 0.41, "S 3p": 0.095}}, "ground_state": {"method": "r²SCAN+rVV10", "program": "our DFT code", "energy_above_hull_meV_per_atom": 39, "magnetic_order": "none"}, "notes_on_the_results": {"notes": ["Part of La 5d lies far down, among the s bands, which pull its lower mark down to −12.3 eV, and can pull its centre too, which comes out at −4.71 eV, so neither is given as a value.", "Part of Th 6d lies far down, among the s bands, which pull its lower mark down to −13.0 eV, and can pull its centre too, which comes out at −5.07 eV, so neither is given as a value.", "Within 1.5 eV of the Fermi level the density of states, per eV and atom and averaged over about 0.1 eV, is highest (4.93) at the upper end of that range. Unaveraged, it is under 0.002, as in a gap or a very light band, from about −3.23 to −0.48 eV."]}, "run_times": {"this_property": ["Our DFT code, r²SCAN+rVV10 single point with density of states (8 atoms, 225 k-points, 1,440-point k-mesh for the density of states): 51 s on 16 vCPUs (Intel Xeon)."]}}